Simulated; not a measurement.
{"formula": "Sc12Co6Te", "space_group": "Im-3", "property": "magnetic moments under pressure", "method": {"name": "r²SCAN, from cells of slightly less and more volume with the shape and atoms relaxed, at 0 K", "program": "dft", "known_error": "In our tests of r²SCAN on three strongly magnetic metals, the net moment's fall with pressure was within 12% of the measured one in two of them, but three times too small in YFe₂, and in 29 crystals whose d ln m/d ln V was 1 or more, another meta-GGA found no magnetic order in half, and typically differed by a factor of two in the rest."}, "notes": ["The values leave out spin–orbit coupling.", "The remaining notes are on the crystal's structure and ground state.", "r²SCAN can give a metal moments that are too large, or that the real one lacks, and can choose the wrong order."], "values": {"log_moment_slope_with_log_volume": 4.33, "hydrostatic_bulk_modulus_GPa": 77.7}, "structure": {"cell": {"a": 9.003}, "sites": [["Sc", "24g", 0, 0.2012, 0.3007], ["Co", "12e", 0.1192, 0, 0.5], ["Te", "2a", 0, 0, 0]], "relaxed_in": "r²SCAN", "starting_structure": "a calculated one from the Alexandria database"}, "ground_state": {"method": "r²SCAN", "program": "dft", "energy_above_hull_meV_per_atom": 53, "magnetic_order": "ferromagnetic"}, "notes_on_the_results": {"notes": ["With 2% less and more volume (steps of 0.02 in ln V), and the shape and atoms relaxed, in the same magnetic order, the pressure changes by +1.62 and −1.49 GPa, which is a bulk modulus of 77.7 GPa.", "The integral of the spin density's size, which is 0.29 μB per atom, changes by −8.16% when squeezed and by +9.18% when stretched, so d ln m/d ln V is 4.33. The net moment changes by −0.010 and +0.017 μB per formula unit."]}, "run_times": {"this_property": ["r²SCAN relaxation in a fixed cell, 3 runs (19 atoms, 256 k-points, spin-polarised): from 96 s (3 steps) to 3.1 min (5 steps) on 16 vCPUs (Intel Xeon), summing to 6.6 min."]}}